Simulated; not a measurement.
{"formula": "Ca6FeN5", "space_group": "P6_3/mcm", "property": "surface energy and band edges", "of": {"face": "(1 1 -2 2)", "termination": "N (out of Ca2N), with N at 0.14 Å, half a plane of Fe at 0.88 Å, Ca at 1.04 Å, 2 Ca at 1.27 Å, 2 Ca (out of Ca2N) at 1.83 Å and N at 2.06 Å beneath it as cut"}, "method": {"name": "r²SCAN on a slab", "program": "dft", "known_error": "Magnets with a gap are untested, and on ten faces of other crystals ionisation energies were on average 0.8 eV too low in r²SCAN and 0.4 eV off in HSE06, and up to 1.7 and 1.1 too low."}, "notes": ["The slab was started in the crystal's magnetic order, and no other was tried at the face.", "The moments are sizes, for each element's outermost atoms, however deep those lie. Each is within a sphere whose radius is about 0.4 of its atom's shortest bond, so a change in that bond at the face changes the value by that alone.", "The cut isn't flat, but goes round some atoms.", "The cut breaks 20.4 Ca–N (2.38 to 2.75 Å) bonds per nm², for the two new faces together.", "The slab's atoms weren't shaken in DFT, so any distortion that orders the orbitals at the face may have been missed. In our tests with a U on six faces whose ions have a choice of orbitals, shaking lowered two surface energies, by 12 and 23%.", "The slab is bare and stoichiometric. A learned potential (PET-OMat) chose its cut and starting positions, from which r²SCAN relaxed it, with its middle held. A reconstruction may have been missed.", "The remaining notes are on the crystal's structure and ground state.", "r²SCAN can choose the wrong magnetic order, or give one to a crystal that really has none."], "caution": "Some of these results are doubtful; see the notes after them.", "values": {"surface_energy_J_per_m2": 1.15, "ionisation_energy_eV": 2.74, "electron_affinity_eV": 2.33, "gap_at_face_eV": 0.41, "tensile_surface_stress_averaged_over_directions_N_per_m": 0.4, "outer_atoms_move_out_from_slab_middle_A": {"N": -0.42}, "moment_within_spheres_of_topmost_atoms_μB": {"Fe": 0.77}, "their_moment_within_spheres_in_the_crystal_μB": {"Fe": 2.16}}, "structure": {"cell": {"a": 6.211, "c": 12.182}, "sites": [["Ca", "12k", 0.3994, 0, 0.1207], ["Fe", "2a", 0, 0, 0.25], ["N", "4d", "1/3", "2/3", 0], ["N", "6g", 0.7122, 0, 0.25]], "relaxed_in": "r²SCAN", "starting_structure": "a calculated one from the Materials Project", "slab": {"atoms": 288, "thickness_A": 16.6, "surface_cell": {"a": 17.39, "b": 17.39, "gamma": 103.7}}}, "ground_state": {"method": "r²SCAN", "program": "dft", "energy_above_hull_meV_per_atom": 0, "magnetic_order": "antiferromagnetic"}, "notes_on_the_results": {"notes": ["HSE06 wasn't run on this slab, and so gives no band edges, but it gives the crystal a gap of 1.46 eV.", "Another cut of this face, which the learned potential puts about as low or lower, wasn't calculated to the end or failed a check.", "The remaining notes are on the crystal's structure and ground state.", "A distortion to a lower symmetry shifts atoms by up to 0.10 Å, which is averaged out in the structure that is given.", "Without a U, the gap in r²SCAN of a compound with moments on an open d shell can be several times too narrow."]}, "run_times": {"this_property": ["The learned potential PET-OMat, first guess at the structure, which DFT may not use (96 atoms): 12 s on 4 vCPUs (Intel Xeon).", "The learned potential PET-OMat, screening and relaxations of candidate slabs, 5 runs: from 10 s (at most 96 atoms) to 12 min (at most 200 atoms, 2 faces) on 16 vCPUs (AMD EPYC), summing to 28 min.", "r²SCAN relaxation in a fixed cell, 3 runs (96 atoms, spin-polarised, cell with vacuum): from 4.2 min (8 k-points, 10 steps) to 21 min (4 k-points, 16 steps) on 16 vCPUs, summing to 35 min.", "r²SCAN relaxation in a fixed cell, 7 runs (spin-polarised, cell with vacuum): from 6.1 min (192 atoms, 8 k-points, 5 steps) to 33 min (288 atoms, 9 k-points, 9 steps) on 32 vCPUs, summing to 2.1 h.", "r²SCAN single point, 12 runs (spin-polarised): from 50 s (96 atoms, 3 k-points, cell with vacuum) to 19 min (288 atoms, 4 k-points, cell with vacuum) on 16 vCPUs, summing to 74 min.", "r²SCAN single point, 2 runs (spin-polarised): 10 min (96 atoms, 192 k-points) and 15 min (192 atoms, 16 k-points, cell with vacuum) on 32 vCPUs (AMD EPYC).", "r²SCAN single point with band energies, 4 runs (spin-polarised): from 30 s (48 atoms, 8 k-points, bands at 1 k-point) to 29 min (192 atoms, 10 k-points, bands at 14 k-points, cell with vacuum) on 16 vCPUs, summing to 60 min.", "r²SCAN single point with band energies (288 atoms, 4 k-points, bands at 14 k-points, spin-polarised, cell with vacuum): 42 min on 32 vCPUs (Intel Xeon).", "HSE06 single point with band energies (48 atoms, 8 k-points, bands at 3 k-points, spin-polarised): 4.3 min on 32 vCPUs (AMD EPYC).", "HSE06 single point, 2 runs (96 atoms, 3 k-points, spin-polarised, cell with vacuum): 13 to 14 min each on 16 vCPUs (Intel Xeon).", "r²SCAN single point, out of memory (288 atoms, 16 k-points, spin-polarised, cell with vacuum): 37 s on 16 vCPUs (Intel Xeon).", "Together these used 166 vCPU-hours.", "These runs were for 5 cuts of its faces together."]}}